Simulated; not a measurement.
{"formula": "C15H18N2O2S", "space_group": "P-1", "property": "electric field gradients and quadrupole couplings", "method": {"name": "r²SCAN+rVV10", "program": "dft", "known_error": "In our tests on 74 crystals, 83 quadrupole couplings of various elements lay typically 10% from the measured ones, and within 25% four times in five, though small ones can be far off."}, "notes": ["The gradients are for atoms at rest. Vzz is the tensor's principal value of largest size. A coupling is the size of eQVzz/h, for the isotope's tabulated quadrupole moment Q (Stone, IAEA, INDC(NDS)-0833, 2021). A site's number counts its element's sites in the structure's order.", "Our tests had no ²H, and no ¹⁴N in a molecule. Where water or a CH₃, NH₃ or NH₄ group turns, a measured coupling is an average, and can be far smaller.", "The remaining notes are on the crystal's structure and ground state.", "In a crystal of molecules, the gap in r²SCAN+rVV10 was typically 35 to 45% narrower than by G₀W₀ in our tests."], "caution": "Some of these results are doubtful; see the notes after them.", "values": {"sites": {"C1": {"Vzz_1e21_V_per_m2": 2.22, "asymmetry": 0.36}, "C2": {"Vzz_1e21_V_per_m2": -1.6, "asymmetry": 0.42}, "C3": {"Vzz_1e21_V_per_m2": 2.97, "asymmetry": 0.28}, "C4": {"Vzz_1e21_V_per_m2": 2.9, "asymmetry": 0.31}, "C5": {"Vzz_1e21_V_per_m2": 3.46, "asymmetry": 0.27}, "C6": {"Vzz_1e21_V_per_m2": 1.11, "asymmetry": 0.62}, "C7": {"Vzz_1e21_V_per_m2": -2.55, "asymmetry": 0.83}, "C8": {"Vzz_1e21_V_per_m2": -3.33, "asymmetry": 0.68}, "C9": {"Vzz_1e21_V_per_m2": 2.19, "asymmetry": 0.38}, "C10": {"Vzz_1e21_V_per_m2": 1.01, "asymmetry": 0.85}, "C11": {"Vzz_1e21_V_per_m2": 0.76, "asymmetry": 0.27}, "C12": {"Vzz_1e21_V_per_m2": 1.68, "asymmetry": 0.63}, "C13": {"Vzz_1e21_V_per_m2": 1.96, "asymmetry": 0.12}, "C14": {"Vzz_1e21_V_per_m2": 0.94, "asymmetry": 0.51}, "C15": {"Vzz_1e21_V_per_m2": 4.14, "asymmetry": 0.04}, "H1": {"Vzz_1e21_V_per_m2": 2.76, "asymmetry": 0.04, "isotope": "2H", "quadrupole_coupling_size_MHz": 0.191, "highest_NQR_line_MHz": 0.145}, "H2": {"Vzz_1e21_V_per_m2": 2.89, "asymmetry": 0.09, "isotope": "2H", "quadrupole_coupling_size_MHz": 0.199, "highest_NQR_line_MHz": 0.154}, "H3": {"Vzz_1e21_V_per_m2": 2.87, "asymmetry": 0.15, "isotope": "2H", "quadrupole_coupling_size_MHz": 0.199, "highest_NQR_line_MHz": 0.156}, "H4": {"Vzz_1e21_V_per_m2": 2.67, "asymmetry": 0.01, "isotope": "2H", "quadrupole_coupling_size_MHz": 0.185, "highest_NQR_line_MHz": 0.139}, "H5": {"Vzz_1e21_V_per_m2": 2.82, "asymmetry": 0.05, "isotope": "2H", "quadrupole_coupling_size_MHz": 0.195, "highest_NQR_line_MHz": 0.148}, "H6": {"Vzz_1e21_V_per_m2": 2.86, "asymmetry": 0.04, "isotope": "2H", "quadrupole_coupling_size_MHz": 0.198, "highest_NQR_line_MHz": 0.15}, "H7": {"Vzz_1e21_V_per_m2": 2.82, "asymmetry": 0.05, "isotope": "2H", "quadrupole_coupling_size_MHz": 0.195, "highest_NQR_line_MHz": 0.148}, "H8": {"Vzz_1e21_V_per_m2": 2.8, "asymmetry": 0.03, "isotope": "2H", "quadrupole_coupling_size_MHz": 0.194, "highest_NQR_line_MHz": 0.147}, "H9": {"Vzz_1e21_V_per_m2": 2.72, "asymmetry": 0.04, "isotope": "2H", "quadrupole_coupling_size_MHz": 0.188, "highest_NQR_line_MHz": 0.143}, "H10": {"Vzz_1e21_V_per_m2": 2.95, "asymmetry": 0.1, "isotope": "2H", "quadrupole_coupling_size_MHz": 0.204, "highest_NQR_line_MHz": 0.158}, "H11": {"Vzz_1e21_V_per_m2": 2.92, "asymmetry": 0.1, "isotope": "2H", "quadrupole_coupling_size_MHz": 0.202, "highest_NQR_line_MHz": 0.157}, "H12": {"Vzz_1e21_V_per_m2": 2.88, "asymmetry": 0.08, "isotope": "2H", "quadrupole_coupling_size_MHz": 0.199, "highest_NQR_line_MHz": 0.153}, "H13": {"Vzz_1e21_V_per_m2": 2.73, "asymmetry": 0.05, "isotope": "2H", "quadrupole_coupling_size_MHz": 0.189, "highest_NQR_line_MHz": 0.144}, "H14": {"Vzz_1e21_V_per_m2": 2.82, "asymmetry": 0.04, "isotope": "2H", "quadrupole_coupling_size_MHz": 0.195, "highest_NQR_line_MHz": 0.148}, "H15": {"Vzz_1e21_V_per_m2": 2.82, "asymmetry": 0.05, "isotope": "2H", "quadrupole_coupling_size_MHz": 0.195, "highest_NQR_line_MHz": 0.148}, "H16": {"Vzz_1e21_V_per_m2": 2.88, "asymmetry": 0.04, "isotope": "2H", "quadrupole_coupling_size_MHz": 0.199, "highest_NQR_line_MHz": 0.151}, "H17": {"Vzz_1e21_V_per_m2": 2.84, "asymmetry": 0.05, "isotope": "2H", "quadrupole_coupling_size_MHz": 0.196, "highest_NQR_line_MHz": 0.15}, "H18": {"Vzz_1e21_V_per_m2": 2.88, "asymmetry": 0.04, "isotope": "2H", "quadrupole_coupling_size_MHz": 0.199, "highest_NQR_line_MHz": 0.151}, "O1": {"Vzz_1e21_V_per_m2": 12.5, "asymmetry": 0.06, "isotope": "17O", "quadrupole_coupling_size_MHz": 7.75, "highest_NQR_line_MHz": 2.32}, "O2": {"Vzz_1e21_V_per_m2": 11.9, "asymmetry": 0.11, "isotope": "17O", "quadrupole_coupling_size_MHz": 7.37, "highest_NQR_line_MHz": 2.21}, "N1": {"Vzz_1e21_V_per_m2": 7.44, "asymmetry": 0.27, "Vzz_axis": "at 35° to its shortest bond (to C)", "isotope": "14N", "quadrupole_coupling_size_MHz": 3.68, "highest_NQR_line_MHz": 3.01}, "N2": {"Vzz_1e21_V_per_m2": -4.08, "asymmetry": 0.58, "Vzz_axis": "at 89° to the line to its nearest atom, an H", "isotope": "14N", "quadrupole_coupling_size_MHz": 2.02, "highest_NQR_line_MHz": 1.8}, "S": {"Vzz_1e21_V_per_m2": 1.61, "asymmetry": 0.03, "isotope": "33S", "quadrupole_coupling_size_MHz": 2.7, "highest_NQR_line_MHz": 1.35}}}, "structure": {"cell": {"a": 7.909, "b": 7.891, "c": 11.789, "alpha": 86.65, "beta": 80.67, "gamma": 66.58}, "sites": [["C", "2i", 0.0457, 0.2266, 0.0033], ["C", "2i", 0.0592, 0.3771, 0.8206], ["C", "2i", 0.1328, 0.5776, 0.1768], ["C", "2i", 0.1504, 0.2792, 0.912], ["C", "2i", 0.1424, 0.7343, 0.9929], ["C", "2i", 0.1719, 0.9429, 0.3199], ["C", "2i", 0.2175, 0.1887, 0.5674], ["C", "2i", 0.2242, 0.9666, 0.4317], ["C", "2i", 0.2282, 0.6365, 0.084], ["C", "2i", 0.2451, 0.4647, 0.2663], ["C", "2i", 0.2509, 0.7889, 0.8921], ["C", "2i", 0.3229, 0.0396, 0.6331], ["C", "2i", 0.3234, 0.8221, 0.4966], ["C", "2i", 0.3517, 0.2295, 0.9217], ["C", "2i", 0.3714, 0.861, 0.5982], ["H", "2i", 0.0208, -0.0074, 0.3245], ["H", "2i", 0.1147, 0.152, 0.0742], ["H", "2i", 0.0883, 0.2473, 0.4234], ["H", "2i", 0.1723, 0.4987, 0.354], ["H", "2i", 0.1607, 0.907, 0.8477], ["H", "2i", 0.2368, 0.7983, 0.2948], ["H", "2i", 0.2174, 0.0242, 0.2531], ["H", "2i", 0.2797, 0.3178, 0.2527], ["H", "2i", 0.3172, 0.6748, 0.8302], ["H", "2i", 0.3642, 0.0694, 0.71], ["H", "2i", 0.3662, 0.682, 0.4672], ["H", "2i", 0.3754, 0.603, 0.0832], ["H", "2i", 0.3752, 0.4849, 0.2582], ["H", "2i", 0.3602, 0.8228, 0.9184], ["H", "2i", 0.3804, 0.1602, 1.0034], ["H", "2i", 0.3829, 0.3522, 0.9188], ["H", "2i", 0.4485, 0.1394, 0.8523], ["H", "2i", 0.4498, 0.7474, 0.6496], ["O", "2i", 0.0696, 0.653, 0.6915], ["O", "2i", 0.3694, 0.4019, 0.7136], ["N", "2i", 0.1531, 0.3699, 0.5864], ["N", "2i", 0.1719, 0.1418, 0.4698], ["S", "2i", 0.1762, 0.4552, 0.6992]], "relaxed_in": "r²SCAN+rVV10", "starting_structure": "a measured one from the Crystallography Open Database"}, "ground_state": {"method": "r²SCAN+rVV10", "program": "dft", "energy_above_hull_meV_per_atom": 171, "magnetic_order": "none"}, "notes_on_the_results": {"notes": ["By Löwdin's projections, N1's p orbital along the axis of Vzz holds 1.13 electrons, and the two across it 1.53 each on average; N2's p orbital along the axis of Vzz holds 1.48 electrons, and the two across it 1.25 each on average. These counts move charge from anions to cations, so they compare only between sites with like neighbours, and to about 0.03 electron. In our tests such counts followed large changes of a gradient, but not always those of about 10%.", "Where the asymmetry is near 1, Vzz's sign and axis say little."]}, "run_times": {"this_property": ["r²SCAN+rVV10 single point with electric field gradients (76 atoms, 75 k-points): 72 s on 16 vCPUs (Intel Xeon).", "r²SCAN+rVV10 single point (76 atoms, 75 k-points): 47 s on 16 vCPUs (AMD EPYC).", "Together these used 32 vCPU-minutes."]}}